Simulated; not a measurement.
{"formula": "C15H12N2O6", "space_group": "P-1", "property": "electric field gradients and quadrupole couplings", "method": {"name": "r²SCAN+rVV10", "program": "dft", "known_error": "In our tests on 74 crystals, 83 quadrupole couplings of various elements lay typically 10% from the measured ones, and within 25% four times in five, though small ones can be far off."}, "notes": ["The gradients are for atoms at rest. Vzz is the tensor's principal value of largest size. A coupling is the size of eQVzz/h, for the isotope's tabulated quadrupole moment Q (Stone, IAEA, INDC(NDS)-0833, 2021). A site's number counts its element's sites in the structure's order.", "Our tests had no ²H, and no ¹⁴N in a molecule. Where water or a CH₃, NH₃ or NH₄ group turns, a measured coupling is an average, and can be far smaller.", "The remaining notes are on the crystal's structure and ground state.", "In a crystal of molecules, the gap in r²SCAN+rVV10 was typically 35 to 45% narrower than by G₀W₀ in our tests."], "caution": "Some of these results are doubtful; see the notes after them.", "structure": {"cell": {"a": 6.598, "b": 8.084, "c": 12.836, "alpha": 76.11, "beta": 78.27, "gamma": 79.93}, "sites": [["C", "2i", 0.0546, 0.2683, 0.0206], ["C", "2i", 0.0578, 0.107, 0.2236], ["C", "2i", 0.1503, 0.1283, 0.1036], ["C", "2i", 0.2618, 0.2829, 0.0429], ["C", "2i", 0.2718, 0.6934, 0.4665], ["C", "2i", 0.284, 0.4027, 0.1119], ["C", "2i", 0.2824, 0.4936, 0.3349], ["C", "2i", 0.3066, 0.2797, 0.6362], ["C", "2i", 0.3651, 0.6121, 0.3825], ["C", "2i", 0.3758, 0.484, 0.7495], ["C", "2i", 0.3952, 0.7872, 0.5006], ["C", "2i", 0.3978, 0.1392, 0.2522], ["C", "2i", 0.3979, 0.2002, 0.5495], ["C", "2i", 0.4289, 0.3746, 0.668], ["C", "2i", 0.4386, 0.3202, 0.1896], ["H", "2i", 0.0499, 0.2355, 0.9444], ["H", "2i", 0.0793, 0.6519, 0.9449], ["H", "2i", 0.1132, 0.6793, 0.5072], ["H", "2i", 0.1326, 0.4405, 0.1589], ["H", "2i", 0.1459, 0.2711, 0.6748], ["H", "2i", 0.3372, 0.5209, 0.0599], ["H", "2i", 0.3042, 0.1294, 0.52], ["H", "2i", 0.3275, 0.8479, 0.5688], ["H", "2i", 0.3959, 0.2516, 0.983], ["H", "2i", 0.4028, 0.6976, 0.8559], ["H", "2i", 0.4679, 0.0464, 0.2017], ["H", "2i", 0.4691, 0.1037, 0.325], ["O", "2i", 0.1099, 0.4497, 0.3549], ["O", "2i", 0.1218, 0.9164, 0.743], ["O", "2i", 0.1799, 0.1195, 0.2914], ["O", "2i", 0.2155, 0.5047, 0.8135], ["O", "2i", 0.2563, 0.8377, 0.1453], ["O", "2i", 0.2902, 0.9651, 0.9746], ["N", "2i", 0.2375, 0.966, 0.0717], ["N", "2i", 0.4482, 0.4358, 0.2592]], "relaxed_in": "r²SCAN+rVV10", "starting_structure": "a measured one from the Crystallography Open Database"}, "values": {"sites": {"C1": {"Vzz_1e21_V_per_m2": 2.35, "asymmetry": 0.58}, "C2": {"Vzz_1e21_V_per_m2": -2.96, "asymmetry": 0.98}, "C3": {"Vzz_1e21_V_per_m2": -3.73, "asymmetry": 0.91}, "C4": {"Vzz_1e21_V_per_m2": 2.55, "asymmetry": 0.22}, "C5": {"Vzz_1e21_V_per_m2": 3.58, "asymmetry": 0.16}, "C6": {"Vzz_1e21_V_per_m2": -1.28, "asymmetry": 0.6}, "C7": {"Vzz_1e21_V_per_m2": 3.44, "asymmetry": 0.78}, "C8": {"Vzz_1e21_V_per_m2": 3.42, "asymmetry": 0.11}, "C9": {"Vzz_1e21_V_per_m2": 2.45, "asymmetry": 0.61}, "C10": {"Vzz_1e21_V_per_m2": 3.51, "asymmetry": 0.71}, "C11": {"Vzz_1e21_V_per_m2": 3.3, "asymmetry": 0.04}, "C12": {"Vzz_1e21_V_per_m2": 4.88, "asymmetry": 0.29}, "C13": {"Vzz_1e21_V_per_m2": 3.13, "asymmetry": 0.04}, "C14": {"Vzz_1e21_V_per_m2": 2.32, "asymmetry": 0.69}, "C15": {"Vzz_1e21_V_per_m2": 3.1, "asymmetry": 0.46}, "H1": {"Vzz_1e21_V_per_m2": 2.89, "asymmetry": 0.04, "isotope": "2H", "quadrupole_coupling_size_MHz": 0.2, "highest_NQR_line_MHz": 0.152}, "H2": {"Vzz_1e21_V_per_m2": 2.78, "asymmetry": 0.05, "isotope": "2H", "quadrupole_coupling_size_MHz": 0.192, "highest_NQR_line_MHz": 0.147}, "H3": {"Vzz_1e21_V_per_m2": 2.78, "asymmetry": 0.05, "isotope": "2H", "quadrupole_coupling_size_MHz": 0.192, "highest_NQR_line_MHz": 0.146}, "H4": {"Vzz_1e21_V_per_m2": 2.56, "asymmetry": 0.04, "isotope": "2H", "quadrupole_coupling_size_MHz": 0.177, "highest_NQR_line_MHz": 0.135}, "H5": {"Vzz_1e21_V_per_m2": 2.88, "asymmetry": 0.06, "isotope": "2H", "quadrupole_coupling_size_MHz": 0.199, "highest_NQR_line_MHz": 0.152}, "H6": {"Vzz_1e21_V_per_m2": 2.75, "asymmetry": 0.04, "isotope": "2H", "quadrupole_coupling_size_MHz": 0.19, "highest_NQR_line_MHz": 0.144}, "H7": {"Vzz_1e21_V_per_m2": 2.86, "asymmetry": 0.05, "isotope": "2H", "quadrupole_coupling_size_MHz": 0.198, "highest_NQR_line_MHz": 0.151}, "H8": {"Vzz_1e21_V_per_m2": 2.77, "asymmetry": 0.05, "isotope": "2H", "quadrupole_coupling_size_MHz": 0.192, "highest_NQR_line_MHz": 0.146}, "H9": {"Vzz_1e21_V_per_m2": 2.78, "asymmetry": 0.08, "isotope": "2H", "quadrupole_coupling_size_MHz": 0.192, "highest_NQR_line_MHz": 0.148}, "H10": {"Vzz_1e21_V_per_m2": 2.61, "asymmetry": 0.05, "isotope": "2H", "quadrupole_coupling_size_MHz": 0.18, "highest_NQR_line_MHz": 0.137}, "H11": {"Vzz_1e21_V_per_m2": 2.68, "asymmetry": 0.08, "isotope": "2H", "quadrupole_coupling_size_MHz": 0.185, "highest_NQR_line_MHz": 0.143}, "H12": {"Vzz_1e21_V_per_m2": 2.78, "asymmetry": 0.07, "isotope": "2H", "quadrupole_coupling_size_MHz": 0.192, "highest_NQR_line_MHz": 0.148}, "O1": {"Vzz_1e21_V_per_m2": -16.2, "asymmetry": 0.11, "isotope": "17O", "quadrupole_coupling_size_MHz": 10.0, "highest_NQR_line_MHz": 3.0}, "O2": {"Vzz_1e21_V_per_m2": -15.1, "asymmetry": 0.06, "isotope": "17O", "quadrupole_coupling_size_MHz": 9.36, "highest_NQR_line_MHz": 2.81}, "O3": {"Vzz_1e21_V_per_m2": 16.0, "asymmetry": 0.3, "isotope": "17O", "quadrupole_coupling_size_MHz": 9.89, "highest_NQR_line_MHz": 2.92}, "O4": {"Vzz_1e21_V_per_m2": -15.2, "asymmetry": 0.01, "isotope": "17O", "quadrupole_coupling_size_MHz": 9.39, "highest_NQR_line_MHz": 2.82}, "O5": {"Vzz_1e21_V_per_m2": -22.2, "asymmetry": 0.68, "isotope": "17O", "quadrupole_coupling_size_MHz": 13.7, "highest_NQR_line_MHz": 3.84}, "O6": {"Vzz_1e21_V_per_m2": -21.3, "asymmetry": 0.73, "isotope": "17O", "quadrupole_coupling_size_MHz": 13.2, "highest_NQR_line_MHz": 3.64}, "N1": {"Vzz_1e21_V_per_m2": -2.5, "asymmetry": 0.08, "Vzz_axis": "at 62° to its shortest bond (to O)", "isotope": "14N", "quadrupole_coupling_size_MHz": 1.24, "highest_NQR_line_MHz": 0.95}, "N2": {"Vzz_1e21_V_per_m2": -7.12, "asymmetry": 0.2, "Vzz_axis": "at 88° to its shortest bond (to C)", "isotope": "14N", "quadrupole_coupling_size_MHz": 3.52, "highest_NQR_line_MHz": 2.82}}}, "ground_state": {"method": "r²SCAN+rVV10", "program": "dft", "energy_above_hull_meV_per_atom": 339, "magnetic_order": "none"}, "notes_on_the_results": {"notes": ["By Löwdin's projections, N1's p orbital along the axis of Vzz holds 1.13 electrons, and the two across it 1.06 each on average; N2's p orbital along the axis of Vzz holds 1.55 electrons, and the two across it 1.19 each on average. These counts move charge from anions to cations, so they compare only between sites with like neighbours, and to about 0.03 electron. In our tests such counts followed large changes of a gradient, but not always those of about 10%.", "Where the asymmetry is near 1, Vzz's sign and axis say little."]}, "run_times": {"this_property": ["r²SCAN+rVV10 single point with electric field gradients (70 atoms, 72 k-points): 55 s on 16 vCPUs (Intel Xeon).", "r²SCAN+rVV10 single point (70 atoms, 72 k-points): 92 s on 16 vCPUs (Intel Xeon).", "Together these used 39 vCPU-minutes."]}}